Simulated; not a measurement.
{"formula": "PrPt2", "space_group": "Fd-3m", "property": "Seebeck coefficient against doping and temperature", "of": {"carriers": "holes"}, "method": {"name": "Boltzmann equation at a constant relaxation time, on r²SCAN's bands with spin–orbit coupling", "program": "VASP 6.6.1 and BoltzTraP2 26.3.1", "known_error": "In our tests on six undoped semimetals at 300 K, it had the wrong sign in four, and missed the measured coefficients by 9 to 177 μV/K. In later tests with our DFT code on ScAs and WSi₂, whose bands overlap by over 1 eV, it had the right signs, and missed their small coefficients by up to 7 μV/K. Our only test on a doped crystal whose bands overlap by over 0.1 eV in r²SCAN was Cu₃SbSe₄, which is really a semiconductor, and there it missed measured coefficients by up to 340 μV/K."}, "notes": ["The bands are VASP's, with its own PAW files, since our DFT code can't give spin–orbit coupling with the PAW files that we made to hold 4f in the core. So their gap without the coupling can differ from the ground state's.", "Each mass is that of one parabolic band with as many holes and the same conductivity or Seebeck coefficient. Those are of the holes alone, and count the undoped crystal's own among them.", "While one sign of carrier conducts, the coefficient depends on how the relaxation time changes with energy, and not on its length. The second set of values has scattering in proportion to the density of states, which in doped crystals missed measurements by more, nearly always falling short, and sometimes had the wrong sign. Among undoped semimetals it had the measured sign in CoSi, NbP, NbAs, TaAs and ScAs, but on r²SCAN's bands not in Fe₂VAl.", "Doping only moves the Fermi level in the static crystal's bands, which is crude at 10²¹ per cm³. Phonon drag and polarons are left out, and whether the crystal can be so doped or so heated isn't calculated.", "The remaining notes are on the crystal's structure and ground state.", "Pr is calculated as trivalent, with its 4f electrons held in the core, so their moment and levels are left out. Its PAW file is pslibrary's, regenerated with an added f projector that was set by agreement with VASP.", "The ground state's values with spin–orbit coupling are our DFT code's without it, plus the changes that VASP finds in r²SCAN, since our DFT code can't add it with our PAW files that hold 4f electrons in the core."], "caution": "Some of these results are doubtful; see the notes after them.", "values": {"net_doping_per_cm3": [1e+18, 1e+19, 1e+20, 1e+21], "seebeck_coefficient_microvolt_per_K": {"300 K": [20, 20, 20, 18], "600 K": [33, 33, 33, 31], "900 K": [37, 37, 38, 38]}, "seebeck_coefficient_with_scattering_by_density_of_states_microvolt_per_K": {"300 K": [-5, -5, -5, -7], "600 K": [1, 1, -1, -10], "900 K": [6, 6, 5, -6]}, "conductivity_over_relaxation_time_1e18_per_ohm_m_s": {"300 K": [190, 190, 200, 230], "600 K": [190, 190, 200, 220], "900 K": [190, 200, 200, 220]}, "undoped_seebeck_coefficient_microvolt_per_K": {"300 K": 20, "600 K": 33, "900 K": 37}, "undoped_seebeck_coefficient_with_scattering_by_density_of_states_microvolt_per_K": {"300 K": -5, "600 K": 1, "900 K": 6}, "undoped_conductivity_over_relaxation_time_1e18_per_ohm_m_s": {"300 K": 190, "600 K": 190, "900 K": 190}, "undoped_carriers_of_each_sign_per_cm3": {"300 K": 1.4e+21, "600 K": 1.5e+21, "900 K": 1.7e+21}, "fermi_level_below_the_valence_band_top_eV": {"300 K": [0.32, 0.32, 0.33, 0.38], "600 K": [0.31, 0.31, 0.32, 0.37], "900 K": [0.3, 0.3, 0.3, 0.36]}, "conductivity_mass_in_electron_masses": {"300 K": [0.33, 0.33, 0.33, 0.38], "600 K": [0.36, 0.36, 0.36, 0.4], "900 K": [0.41, 0.41, 0.41, 0.45]}, "seebeck_mass_in_electron_masses": {"300 K": [1.6, 1.6, 1.6, 1.6], "600 K": [1.6, 1.6, 1.6, 1.6], "900 K": [1.6, 1.6, 1.6, 1.6]}, "highest_power_factor_over_relaxation_time_1e10_W_per_m_K2_s": {"300 K": 8.1, "600 K": 23, "900 K": 31}, "doping_at_that_power_factor_per_cm3": {"300 K": 1e+20, "600 K": 6e+20, "900 K": 1e+21}, "seebeck_coefficient_at_that_power_factor_microvolt_per_K": {"300 K": 20, "600 K": 33, "900 K": 38}, "overlap_of_these_bands_eV": 0.72}, "structure": {"origin_choice": 2, "cell": {"a": 7.79}, "sites": [["Pr", "8a", 0.125, 0.125, 0.125], ["Pt", "16d", 0.5, 0.5, 0.5]], "relaxed_in": "r²SCAN", "starting_structure": "a measured one from the Crystallography Open Database"}, "ground_state": {"method": "r²SCAN", "program": "our DFT code", "energy_above_hull_meV_per_atom": 0, "magnetic_order_without_4f_moments": "none"}, "notes_on_the_results": {"notes": ["The undoped crystal's own electrons and holes change the coefficient by 10 μV/K or more up to 10²¹ per cm³ at 300 K, up to 10²¹ at 600 K and up to 10²¹ at 900 K, and the second set's often at heavier doping and lower temperature too. Those values hang on the overlap, and on giving electrons and holes the same relaxation time.", "The bands have an overlap of 0.72 eV, against an overlap of 0.81 eV without spin–orbit coupling. A narrow gap or an overlap can change much with the method, and these results with it. The 4f electrons of Pr are held in the core. That leaves out their moments, which would scatter the carriers, and their levels, which may lie in the gap and trap them.", "Within 0.3 eV of their top, the valence bands have maxima at a point near k = (0.39, 0.39, 0.39) (8 valleys), at L (4 valleys, 0.14 eV lower) and at a point near k = (1, 0.15, 0) (12 valleys, 0.23 eV lower). Here k is in the reciprocal axes of the conventional cell. Valleys with a barrier of under 15 meV between them count as one.", "BoltzTraP2 interpolated the bands from 600 k-points that symmetry leaves distinct, and misses further points in and around the overlap by about 1 meV.", "If the real crystal has a gap, even HSE06 may leave it too narrow or closed, since the structure was relaxed without one, which can move the bonds that set it.", "The undoped values hang on the overlap, and the coefficient above all on the assumption that electrons and holes have the same relaxation time. At 300 K the two sets disagree even in its sign, so the bands alone don't settle it.", "The highest power factor is sought among the dopings of 10¹⁷ to 10²¹ per cm³ that give the coefficient the carriers' own sign, and leave the Fermi level within 0.5 eV of the overlap. At 900 K it is still rising at one of those limits. At 300, 600 and 900 K its coefficient is under 100 μV/K in size, so the carriers' own conduction of heat would leave a poor thermoelectric."]}, "run_times": {"this_property": ["VASP, r²SCAN single point, 2 runs (6 atoms): 45 s (4×4×4 k-mesh, light settings) and 1.7 min (7×7×7 k-mesh) on 4 vCPUs (AMD EPYC).", "VASP, r²SCAN single point with band energies (6 atoms, 7×7×7 k-mesh, bands at 234 k-points): 8.1 min on 4 vCPUs (AMD EPYC).", "VASP, r²SCAN+SOC single point with band energies, 4 runs (6 atoms, 432 k-points): from 5.1 min (bands at 20 k-points) to 26 min (bands at 251 k-points) on 16 vCPUs (Intel Xeon), summing to 70 min.", "BoltzTraP2, band interpolation and Boltzmann transport (6 atoms, 10 bands, 600 irreducible k-points): 24 s on 4 vCPUs (AMD EPYC).", "BoltzTraP2, band interpolation and search for valleys (6 atoms, 10 bands, 600 irreducible k-points): 20 s on 4 vCPUs (AMD EPYC).", "Together these used 19 vCPU-hours."]}}